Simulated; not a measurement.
{"formula": "TiPdAu4", "space_group": "P2_1/m", "property": "magnetic ground state among collinear orders", "method": {"name": "r²SCAN", "program": "dft", "known_error": "On metals with no moment on V to Ni or in an f shell in our tests, it told rightly whether a magnet has a net moment or is an antiferromagnet in 4 of 7, gave moments to 7 of 18 that have no magnetic order, and made weak magnets' moments several times too large. Its competing phases and elements may have used any of our builds. Put on one zero, their energies agreed within 0.13 meV per atom in nine of ten, but about one magnetic run in fifty ended in another state."}, "notes": ["The moments are spins alone, and a site's is that within a sphere whose radius is about 0.4 of its atom's shortest bond.", "The values with spin–orbit coupling rest on a further run, with no atom moved and the spins started along c. All the others leave it out.", "r²SCAN can give a metal moments that are too large, or that the real one lacks, and can choose the wrong order."], "caution": "Some of these results are doubtful; see the notes after them.", "values": {"magnetic_order": "antiferromagnetic", "kind_of_order_is_decided_in_this_method": true, "net_moment_μB_per_formula_unit": 0.0, "site_moments_μB": {"Ti": [0.63, -0.63]}, "with_spin_orbit": {"sizes_of_spin_moments_μB": {"Ti": 0.58}}, "without_it_on_the_same_k_points": {"sizes_of_spin_moments_μB": {"Ti": 0.65}}, "list_of_orders": [{"order": "the ground state's order (spins opposed in all of the Ti–Ti pairs at 4.06 Å, none at 4.96 Å and all at 5.67 Å)", "energy_meV_per_magnetic_atom": -11.9}, {"order": "spins opposed in all of the Ti–Ti pairs at 4.06 Å, all at 4.96 Å and none at 5.67 Å", "energy_meV_per_magnetic_atom": -9.3}, {"order": "spins opposed in all of the Ti–Ti pairs at 4.06 Å, all at 4.96 Å and all at 5.67 Å", "energy_meV_per_magnetic_atom": -6.1}, {"order": "spins opposed in none of the Ti–Ti pairs at 4.06 Å, all at 4.96 Å and all at 5.67 Å", "energy_meV_per_magnetic_atom": -3.9}, {"order": "parallel spins (0.5 μB on Ti)", "energy_meV_per_magnetic_atom": 0}]}, "structure": {"cell": {"a": 4.96, "b": 5.843, "c": 6.924, "beta": 90.71}, "sites": [["Ti", "2e", 0.1609, 0.25, 0.6697], ["Pd", "2a", 0, 0, 0], ["Au", "2e", 0.4844, 0.25, 0.9925], ["Au", "2e", 0.8412, 0.25, 0.3283], ["Au", "4f", 0.3282, 0.5032, 0.3364]], "relaxed_in": "r²SCAN", "starting_structure": "a calculated one from the Alexandria database"}, "ground_state": {"method": "r²SCAN", "program": "dft", "energy_above_hull_meV_per_atom": 73}, "notes_on_the_results": {"notes": ["By their coarse meshes of k-points, the list's energies can be several meV off.", "Spins are opposed in all of the Ti–Ti pairs at 4.06 Å and in none at 4.96 Å. The spins form alternating (010) layers, 2.9 Å apart.", "This is the lowest state found from 13 collinear starts. The list's distances and energies, per Ti, are from rougher runs with fewer k-points, on the structure relaxed from parallel spins. With the two compared states relaxed and with the full k-points, this state lies 11.6 meV per Ti below parallel spins. The list leaves out further states, from −3.1 up."]}}